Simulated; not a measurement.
{"formula": "Sc2NiCu", "space_group": "Fm-3m", "property": "Bader charges", "method": {"name": "r²SCAN, with Bader's analysis of the density", "program": "our DFT code", "known_error": "In our tests on over 100 crystals, our DFT code's and VASP's mean charges of an element differed by 0.01 e in the median, and by about 0.3 e at most, in perchlorates, where our DFT code's match a calculation with all the electrons."}, "notes": ["A Bader charge is not an oxidation state: in a salt it's usually smaller, and in an alloy it also counts how the atoms share the space.", "Our own script averages the atoms' charges, and gives any maximum of the density on a bond between two like atoms of a non-metal or metalloid to those atoms.", "Electrons between the atoms, as in an electride, count as an atom's unless the density has a maximum there."], "values": {"mean_charges_e": {"Sc": 1.49, "Ni": -1.62, "Cu": -1.36}, "mean_basin_volumes_Å3": {"Sc": 11.2, "Ni": 21.9, "Cu": 20.7}}, "structure": {"cell": {"a": 6.381}, "sites": [["Sc", "8c", 0.25, 0.25, 0.25], ["Ni", "4a", 0, 0, 0], ["Cu", "4b", 0.5, 0.5, 0.5]], "relaxed_in": "r²SCAN", "starting_structure": "a calculated one from the Alexandria database"}, "ground_state": {"method": "r²SCAN", "program": "our DFT code", "energy_above_hull_meV_per_atom": 5, "magnetic_order": "none"}, "run_times": {"this_property": ["Our DFT code, r²SCAN single point with Bader charges (4 atoms, 15×15×15 k-mesh): 10 s on 4 vCPUs (AMD EPYC)."]}}